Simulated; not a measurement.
{"formula": "CaBi6O4(PO4)4", "space_group": "P-1", "property": "Seebeck coefficient against doping and temperature", "of": {"carriers": "holes"}, "method": {"name": "Boltzmann equation at a constant relaxation time, on HSE06's bands with spin–orbit coupling, as our own script fitted them to its levels and r²SCAN's", "program": "The DFT code and BoltzTraP2 26.3.1", "known_error": "In our only tests with gaps over 1 eV in r²SCAN, on three oxides and TiCoSb, whose gaps reach 2.2 eV, it fell short of all 14 measured coefficients, typically by a third. Our checks add no k-points between the lines that a note describes, so a value can occasionally be off by several times what they show, above all where many bands cross near an edge, as in a supercell."}, "notes": ["Each mass is that of one parabolic band with as many holes and the same conductivity or Seebeck coefficient.", "The values without an axis are for grains of all orientations side by side. In so low a symmetry the axes are the conductivity's principal ones, which are found anew at each doping and temperature.", "While one sign of carrier conducts, the coefficient depends on how the relaxation time changes with energy, and not on its length. The second set of values has scattering in proportion to the density of states, which in doped crystals missed measurements by more, nearly always falling short, and sometimes had the wrong sign.", "Doping only moves the Fermi level in the static crystal's bands, which is crude at 10²¹ per cm³. Phonon drag and polarons are left out, and whether the crystal can be so doped or so heated isn't calculated.", "The remaining notes are on the crystal's structure and ground state.", "With spin–orbit coupling a gap in r²SCAN is usually too narrow, so it needn't be nearer the real one than the gap without."], "caution": "Some of these results are doubtful; see the notes after them.", "structure": {"cell": {"a": 6.913, "b": 7.587, "c": 9.232, "alpha": 107.04, "beta": 93.77, "gamma": 112.47}, "sites": [["Ca", "1a", 0, 0, 0], ["Bi", "2i", 0.1895, 0.6973, 0.6748], ["Bi", "2i", 0.3372, 0.1327, 0.5123], ["Bi", "2i", 0.4315, 0.788, 0.0823], ["P", "2i", 0.0513, 0.2665, 0.7621], ["P", "2i", 0.3391, 0.3893, 0.2522], ["O", "2i", 0.0542, 0.7967, 0.4095], ["O", "2i", 0.1104, 0.8298, 0.146], ["O", "2i", 0.1205, 0.2432, 0.2692], ["O", "2i", 0.1491, 0.5008, 0.834], ["O", "2i", 0.225, 0.1846, 0.7603], ["O", "2i", 0.3192, 0.9079, 0.9015], ["O", "2i", 0.3446, 0.3136, 0.0794], ["O", "2i", 0.3589, 0.6086, 0.3078], ["O", "2i", 0.4472, 0.9713, 0.6349], ["O", "2i", 0.4798, 0.6212, 0.6483]], "relaxed_in": "r²SCAN", "starting_structure": "a measured one from the Crystallography Open Database"}, "values": {"net_doping_per_cm3": [1e+18, 1e+19, 1e+20, 1e+21], "seebeck_coefficient_microvolt_per_K": {"300 K": [728, 530, 332, 136], "600 K": [785, 587, 388, 191], "900 K": [822, 624, 426, 229]}, "seebeck_coefficient_with_scattering_by_density_of_states_microvolt_per_K": {"300 K": [699, 500, 304, 125], "600 K": [785, 587, 389, 198], "900 K": [831, 633, 435, 240]}, "seebeck_coefficient_by_axis_microvolt_per_K": {"best conducting": {"300 K": [730, 532, 333, 134], "600 K": [779, 580, 382, 182], "900 K": [816, 618, 419, 223]}, "second": {"300 K": [728, 529, 331, 135], "600 K": [785, 586, 388, 192], "900 K": [818, 620, 422, 227]}, "third": {"300 K": [726, 527, 330, 141], "600 K": [799, 601, 402, 207], "900 K": [840, 641, 443, 243]}}, "conductivity_over_relaxation_time_1e18_per_ohm_m_s": {"300 K": [0.0052, 0.052, 0.51, 4.3], "600 K": [0.0034, 0.034, 0.34, 3.0], "900 K": [0.0027, 0.027, 0.27, 2.5]}, "conductivity_over_relaxation_time_by_axis_1e18_per_ohm_m_s": {"best conducting": {"300 K": [0.008, 0.08, 0.78, 6.6], "600 K": [0.0051, 0.051, 0.5, 4.5], "900 K": [0.0039, 0.039, 0.39, 3.6]}, "second": {"300 K": [0.0043, 0.042, 0.42, 3.5], "600 K": [0.0028, 0.028, 0.27, 2.5], "900 K": [0.0022, 0.022, 0.22, 2.1]}, "third": {"300 K": [0.0035, 0.035, 0.34, 2.7], "600 K": [0.0024, 0.024, 0.23, 2.2], "900 K": [0.0021, 0.021, 0.2, 1.9]}}, "fermi_level_below_the_valence_band_top_eV": {"300 K": [-0.17, -0.11, -0.05, 0.02], "600 K": [-0.39, -0.27, -0.15, -0.02], "900 K": [-0.62, -0.44, -0.26, -0.07]}, "conductivity_mass_in_electron_masses": {"300 K": [5.4, 5.4, 5.5, 6.6], "600 K": [8.3, 8.3, 8.4, 9.3], "900 K": [10, 10, 10, 11]}, "seebeck_mass_in_electron_masses": {"300 K": [6.2, 6.2, 6.1, 5.3], "600 K": [4.8, 4.8, 4.7, 4.4], "900 K": [4.3, 4.3, 4.2, 4.1]}, "highest_power_factor_over_relaxation_time_1e10_W_per_m_K2_s": {"300 K": 8.9, "600 K": 11, "900 K": 13}, "doping_at_that_power_factor_per_cm3": {"300 K": 5e+20, "600 K": 1e+21, "900 K": 1e+21}, "seebeck_coefficient_at_that_power_factor_microvolt_per_K": {"300 K": 191, "600 K": 191, "900 K": 229}, "gap_of_these_bands_eV": 4.4}, "ground_state": {"method": "r²SCAN", "program": "dft", "energy_above_hull_meV_per_atom": 0, "magnetic_order": "none"}, "notes_on_the_results": {"notes": ["The holes are so heavy that they may hop rather than move in bands, which the calculation assumes.", "The bands are r²SCAN's, corrected by a fit to HSE06's own levels at 37 k-points. Near the edges the fit misses a point that is left out of it by about 5 meV, on average.", "The bands have a gap of 4.40 eV, against a gap of 3.62 eV in r²SCAN with spin–orbit coupling.", "Within 0.3 eV of their top, the valence bands have maxima at a point near k = (0.35, 0.22, −0.29) (2 valleys), at the zone-boundary point k = (0, 0.5, 0) (one valley), at the zone-boundary point k = (0.5, 0, 0) (one valley, 0.06 eV lower), at a point near k = (0.17, 0.12, 0.1) (2 valleys, 0.20 eV lower) and further off at other points. Here k is in the reciprocal axes of the conventional cell. Valleys with a barrier of under 15 meV between them count as one. Where two bands cross, the interpolation can make the crossing look like a valley.", "The sums count the calculated bands' states within 1.2 eV of the band edges, with BoltzTraP2's limit on the Fermi function's argument (fd._FD_XMAX) set to 60. For the second set, our script finds the mean squared velocity at each energy in bins of 0.005 meV, on up to eight randomly shifted k-meshes.", "BoltzTraP2 interpolated the bands from 1,588 k-points that symmetry leaves distinct, and misses further points near the edges by about 1 meV. The crystal's lattice planes lie up to 8.6 Å apart, so each k-point near a band edge was put on a line of 16 across the zone, at right angles to those planes. As a check, the sums were repeated with lines of half as many, and with a Fourier series that is smoother from one line to the next, each time with other random shifts. That changes the given tables of Seebeck coefficients and conductivities by 2% or less, with a coefficient's size taken as at least 86 μV/K and at most 500.", "The highest power factor is sought among the dopings of 10¹⁷ to 10²¹ per cm³ that give the coefficient the carriers' own sign, and leave the Fermi level within 0.5 eV of the gap. At 600 and 900 K it is still rising at one of those limits.", "The remaining notes are on the crystal's structure and ground state.", "Without spin–orbit coupling, a wide gap in r²SCAN of an oxide of Bi is typically within about 10% of the measured edge of absorption."]}, "run_times": {"this_property": ["r²SCAN+SOC single point with band energies, 7 runs (31 atoms, 24 k-points): from 26 s (bands at 7 k-points) to 95 s (bands at 55 k-points) on 16 vCPUs (AMD EPYC), summing to 8.6 min.", "Gaussian-process model of a hybrid's correction to the bands, 3 runs: 2 to 3 s each on 4 vCPUs (Intel Xeon), summing to 7 s.", "HSE06+SOC single point with band energies, 5 runs (31 atoms, 12 k-points, bands at 6 k-points, light settings): 1.7 to 2.0 min each on 32 vCPUs (AMD EPYC), summing to 9.2 min.", "r²SCAN+SOC single point with band energies, 21 runs (31 atoms, 24 k-points): from 68 s to 11 min (both of those: bands at 63 k-points) on 16 vCPUs (Intel Xeon), summing to 99 min.", "BoltzTraP2, band interpolation and Boltzmann transport, 3 runs (31 atoms, 19 bands): from 24 s (796 irreducible k-points) to 52 s (1,588 irreducible k-points) on 4 vCPUs (AMD EPYC), summing to 1.8 min.", "BoltzTraP2, band interpolation and search for valleys (31 atoms, 19 bands, 270 irreducible k-points): 3 s on 4 vCPUs (AMD EPYC).", "Together these used 34 vCPU-hours."]}}